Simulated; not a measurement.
{"formula": "Ge5As2Te8", "space_group": "P-3m1", "property": "Seebeck coefficient against doping and temperature", "of": {"carriers": "electrons"}, "method": {"name": "Boltzmann equation at a constant relaxation time, on r²SCAN's bands with spin–orbit coupling and without rVV10", "program": "The DFT code and BoltzTraP2 26.3.1", "known_error": "In our tests on six undoped semimetals at 300 K, it had the wrong sign in four, and missed the measured coefficients by 9 to 177 μV/K. In later tests with the DFT code on ScAs and WSi₂, whose bands overlap by over 1 eV, it had the right signs, and missed their small coefficients by up to 7 μV/K. In our tests on 18 doped crystals with gaps under 1 eV in r²SCAN, it missed 76 measured coefficients by 24 μV/K in the median, and nine in ten by under 100."}, "notes": ["BoltzTraP2 interpolated the bands from 139 k-points that symmetry leaves distinct, and misses further points near the edges by about 13 meV.", "The undoped values hang on the gap, and the coefficient above all on the assumption that electrons and holes have the same relaxation time.", "Each mass is that of one parabolic band with as many electrons and the same conductivity or Seebeck coefficient. Those are of the electrons alone, and count the undoped crystal's own among them.", "The values without an axis are for grains of all orientations side by side.", "While one sign of carrier conducts, the coefficient depends on how the relaxation time changes with energy, and not on its length. The second set of values has scattering in proportion to the density of states, which in doped crystals missed measurements by more, nearly always falling short, and sometimes had the wrong sign.", "Doping only moves the Fermi level in the static crystal's bands, which is crude at 10²¹ per cm³. Phonon drag and polarons are left out, and whether the crystal can be so doped or so heated isn't calculated."], "caution": "Some of these results are doubtful; see the notes after them.", "structure": {"cell": {"a": 4.149, "c": 27.005}, "sites": [["Ge", "1a", 0, 0, 0], ["Ge", "2d", "1/3", "2/3", 0.1286], ["Ge", "2d", "1/3", "2/3", 0.7424], ["As", "2c", 0, 0, 0.3884], ["Te", "2c", 0, 0, 0.1922], ["Te", "2d", "1/3", "2/3", 0.3201], ["Te", "2d", "1/3", "2/3", 0.5552], ["Te", "2d", "1/3", "2/3", 0.9359]], "relaxed_in": "r²SCAN+rVV10", "starting_structure": "a calculated one from the Materials Project"}, "values": {"seebeck_coefficient_microvolt_per_K": null}, "ground_state": {"method": "r²SCAN+rVV10", "program": "dft", "energy_above_hull_meV_per_atom": 37, "magnetic_order": "none"}, "notes_on_the_results": {"notes": ["The interpolation misses further points near the edges by about 13 meV, which is more than our check allows. So the figures are only a guide, and aren't counted as this crystal's values.", "The undoped crystal's own electrons and holes change the coefficient by 10 μV/K or more up to 10¹⁹ per cm³ at 300 K, up to 10²⁰ at 600 K and up to 10²⁰ at 900 K, and the second set's often at heavier doping and lower temperature too. Those values, of which some even have their sign reversed, hang on the gap, and on giving electrons and holes the same relaxation time. r²SCAN usually makes a gap too narrow. HSE06 gives these bands a gap of 0.15 eV.", "The bands have a gap of 0.01 eV, against a gap or overlap of under 0.05 eV without spin–orbit coupling. A narrow gap or an overlap can change much with the method, and these results with it.", "Within 0.3 eV of their bottom, the conduction bands have minima at a point near k = (0, 0.02, 0.08) (one valley), at Γ (one valley, 0.16 eV higher) and at L (3 valleys, 0.25 eV higher). Here k is in the reciprocal axes of the conventional cell. Valleys with a barrier of under 15 meV between them count as one.", "If the real crystal has a gap, even HSE06 may leave it too narrow or closed, since the structure was relaxed without one, which can move the bonds that set it.", "The highest power factor is sought among the dopings of 10¹⁷ to 10²¹ per cm³ that give the coefficient the carriers' own sign, and leave the Fermi level within 0.5 eV of the gap. At 300, 600 and 900 K it is still rising at one of those limits. At 300 and 600 K its coefficient is under 100 μV/K in size, so the carriers' own conduction of heat would leave a poor thermoelectric.", "The remaining notes are on the crystal's structure and ground state.", "Learned potentials relaxed some other structures of this formula and put them higher, and DFT didn't calculate them, so one may still be lower.", "The ground state's bands, in r²SCAN+rVV10, touch or overlap only slightly, and that functional can close a real gap."]}, "run_times": {"this_property": ["r²SCAN single point, 2 runs (15 atoms): 10 s (36 k-points) and 19 s (144 k-points) on 4 vCPUs (AMD EPYC).", "r²SCAN single point with band energies, 5 runs (15 atoms, 144 k-points): from 10 s (bands at 35 k-points) to 29 s (bands at 236 k-points) on 16 vCPUs (AMD EPYC), summing to 72 s.", "r²SCAN single point with band energies (15 atoms, 144 k-points, bands at 12 k-points): 22 s on 4 vCPUs (AMD EPYC).", "r²SCAN+SOC single point with band energies, 4 runs (15 atoms, 98 k-points): from 29 s (bands at 19 k-points) to 59 s (bands at 63 k-points) on 16 vCPUs (AMD EPYC), summing to 2.7 min.", "BoltzTraP2, band interpolation and Boltzmann transport (15 atoms, 15 bands, 139 irreducible k-points): 8 s on 4 vCPUs (Intel Xeon).", "BoltzTraP2, band interpolation and search for valleys (15 atoms, 15 bands, 139 irreducible k-points): 5 s on 4 vCPUs (Intel Xeon).", "Together these used 67 vCPU-minutes."]}}